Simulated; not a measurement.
{"formula": "Tm4O4(BO3)Cl", "space_group": "P2_1/c", "property": "point defect", "of": {"defect": "Cl on O's site", "site": ["O", "4e", 0.1809, 0.1176, 0.2825]}, "method": {"name": "r²SCAN supercell at one k-point, searched from several starting structures in PBEsol, relaxed in VASP, given its energies by single points in our DFT code, corrected for its size, and set against HSE06's band edges", "program": "VASP 6.6.1 for the supercells' structures, with our DFT code for their energies, our DFT code for the band edges and the permittivity, and pydefect 0.10.1 for the correction", "known_error": "This sort of defect wasn't checked systematically, but donors' levels deeper than 0.1 eV were 0.4 eV from measured ones on average, and anion vacancies' 0.6 eV; formation energies were 0.5 eV off for Schottky and Frenkel pairs, nearly all in halides, and a like calculation of neutral oxygen vacancies was 0.8 eV off. All those tests but the oxygen vacancies' had VASP's energies for the supercells, and not our DFT code's. The cells weren't relaxed again in our DFT code, which would usually change the energies only slightly. A capture's relaxation and emission peak are more sensitive to that."}, "notes": ["Aligned by the mean electrostatic potential, HSE06's valence-band top lies 0.73 eV below r²SCAN's, and its conduction-band bottom 0.27 eV above r²SCAN's, whose gap is 5.53 eV with the supercell's settings. The 4f electrons of Tm are held in the core, so any band edge, level or trapping that they would bring is left out. Unless it is said below, a deep level stays put while those edges move, so its depth changes by that edge's shift.", "The remaining notes are on the crystal's structure and ground state.", "Tm is calculated as trivalent, with its 4f electrons held in the core, so their moment and levels are left out. Its PAW file is pslibrary's, regenerated with an added f projector that was set by agreement with VASP.", "Tm's empty 4f level may really lie below the conduction band, and narrow the gap.", "The gap in r²SCAN is usually too narrow, unless a real 4f level lies inside it."], "caution": "Some of these results are doubtful; see the notes after them.", "values": {"host_band_gap_eV": 6.53, "stable_charges": [1, 0, -1], "transition_levels": [{"charges": "+1/0", "above_valence_band_eV": 5.58, "below_conduction_band_eV": 0.95}, {"charges": "0/-1", "above_valence_band_eV": 5.74, "below_conduction_band_eV": 0.79}], "formation_energy_with_fermi_level_at_valence_band_top_eV": {"+1": -1.86, "0": 3.72, "-1": 9.46}, "formation_energy_with_fermi_level_in_mid_gap_eV": 1.41, "growth_for_these_energies": {"favours_the_defect": "most", "chemical_potentials_from_elements_at_0_K_eV": {"Cl": -2.86, "O": -4.69}, "in_equilibrium_with": ["solid Tm₂O₃ from the Materials Project", "solid TmBO₃ (structure by analogy)", "solid TmOCl from the Materials Project", "solid B₆O from the Materials Project"]}, "opposite_growth": {"chemical_potentials_from_elements_at_0_K_eV": {"Cl": -1.2, "O": -1.36}, "in_equilibrium_with": ["Cl₂ gas at 1000 K and 1 bar", "solid Tm₂O₃ from the Materials Project", "solid TmOCl from the Materials Project"], "adds_to_formation_energy_eV": 1.67}, "unpaired_electrons": {"+1": 0, "0": 1, "-1": 0}, "capture_of_a_carrier": {"charge_before": 0, "captures": "hole", "zero_phonon_line_eV": 5.58, "relaxation_energy_eV": 1.26, "mean_phonon_energy_meV": 54, "huang_rhys_factor": 23.6, "classical_barrier_to_nonradiative_capture_eV": 3.7, "emission_peak_if_radiative_eV": 4.32, "emission_width_at_300_K_eV": 0.69}}, "structure": {"cell": {"a": 8.403, "b": 7.875, "c": 11.953, "beta": 118.92}, "sites": [["Tm", "4e", 0.0677, 0.1403, 0.4184], ["Tm", "4e", 0.0722, 0.6169, 0.4067], ["Tm", "4e", 0.295, 0.1239, 0.7768], ["Tm", "4e", 0.3178, 0.6147, 0.7778], ["B", "4e", 0.3701, 0.1317, 0.0859], ["O", "4e", 0.04, 0.1226, 0.5971], ["O", "4e", 0.0765, 0.6205, 0.5928], ["O", "4e", 0.1809, 0.1176, 0.2825], ["O", "4e", 0.1874, 0.6374, 0.2716], ["O", "4e", 0.2705, 0.1091, 0.9559], ["O", "4e", 0.3869, 0.2072, 0.6334], ["O", "4e", 0.4415, 0.5022, 0.6674], ["Cl", "4e", 0.3802, 0.6552, 0.0293]], "relaxed_in": "r²SCAN", "starting_structure": "a calculated one from the Materials Project"}, "ground_state": {"method": "r²SCAN", "program": "our DFT code", "energy_above_hull_meV_per_atom": 2, "magnetic_order_without_4f_moments": "none"}, "notes_on_the_results": {"notes": ["Charges from +1 to −1 were calculated, in a supercell of 104 atoms whose images lie 11.5 Å apart. There, at one mean-value k-point, away from Γ, VASP relaxed 13 defect structures with PBEsol, and then, with r²SCAN, the best at each charge that the defect held. A relaxation stops, often at its first step in the second functional, once it is predicted to gain under 4 meV more in the first or 8 meV in the second, and that gain is counted. One that runs out of steps may have up to 50 meV left. The size correction (after Kumagai and Oba) uses a static permittivity of 9.2 to 12.7 by axis. Of three sites it is on the one that is lowest at a charge of +1, by 0.39 and 1.28 eV in PBEsol. Its other charges were started only there, and on another site its levels may differ. Of the seven sites that O has, only three were calculated.", "The formation energies and levels are from single points in our DFT code with r²SCAN, at the same k-point, on the structures that VASP relaxed: the perfect cell's and the defect's at charges of +1, 0 and −1. The elements' energies are our DFT code's too, as the chemical potentials are. The structures, the spins, the orbitals that decide which states count and the relaxation that follows a capture are VASP's. So are r²SCAN's own gap and band edges above, and the energy by which the perfect crystal traps a carrier, which therefore compares only roughly with the energies here. Our DFT code holds the 4f electrons of Tm in the core too, with an f projector that was set by agreement with VASP.", "At a charge of +1, it has 4 Tm at 2.61 to 2.70 Å, 5 O at 2.82 to 3.18 Å and 2 Cl at 3.09 to 3.15 Å, where O had 4 Tm at 2.18 to 2.27 Å, 5 O at 2.74 to 3.24 Å and 1 Cl at 3.27 Å, and lies 0.4 Å off the site, and one Tm atom has moved 0.8 Å away from the defect's site. At a charge of 0, with one unpaired electron and 63% of the atoms' spin on five Tm, it has 4 Tm at 2.58 to 2.68 Å, 2 O at 2.81 to 3.06 Å and 1 Cl at 3.09 Å, where O had 4 Tm at 2.18 to 2.27 Å, 2 O at 2.74 to 2.83 Å and 1 Cl at 3.27 Å, and lies 0.5 Å off the site, and one Tm atom has moved 0.9 Å away from the defect's site. At a charge of −1, it has 4 Tm at 2.59 to 2.69 Å, 2 O at 2.81 to 3.09 Å and 1 Cl at 3.11 Å, where O had 4 Tm at 2.18 to 2.27 Å, 2 O at 2.74 to 2.83 Å and 1 Cl at 3.27 Å, and lies 0.5 Å off the site, and one Tm atom has moved 0.9 Å away from the defect's site.", "The competing phases have Tm only as trivalent, so a real phase with another valence could raise the defect's least cost. These energies put the crystal 2 meV per atom above its competing phases of other formulas, which is within the functional's error, so it is taken as level with them, which narrows the chemical potentials' range or fixes them.", "At a charge of 0 the defect can capture a hole from the valence-band top, which frees 5.58 eV. The atoms then move, by 3.6 amu^½ Å in mass-weighted distance, and give 1.26 eV to phonons, so the emission peaks at 4.32 eV. Of that relaxation, 0.33 eV is the correction for the cell's size, mostly for the ions' polarisation beyond it. The motion and its forces are only those within the cell. By the forces that set off that motion, the phonons' mean energy is 54 meV, and so the Huang–Rhys factor is 24. That makes the band 0.61 eV wide at half its height in the cold, and 0.69 eV at 300 K. The two states' parabolas cross 3.7 eV up, which is the classical barrier to capture without light. Any error in HSE06's gap passes into these energies. Stiff modes rule the phonons' mean energy, so the Huang–Rhys factor is a lower bound. The hole is taken from its band's edge, though by this method it first traps itself in this crystal, by 0.88 eV, which would lower the zero-phonon line by as much. In our tests in GaN, this method's emission peaks were 0.15 to 0.9 eV too low.", "Cl₂ and O₂ are taken as no richer than at 1000 K and 1 bar, and all else is at 0 K. With the Fermi level less than 1.86 eV above the valence-band top its energy is below zero, so it would form until it had pushed the Fermi level back. The supercell's shape and volume were held, and the strain around this Cl reaches its images, so the formation energies may be too high or too low.", "By this method, the last electron at a charge of −1 is bound hardly more deeply, if at all, than one that traps itself in the perfect crystal, which gains perhaps 0.82 eV with its self-interaction avoided. So it may belong or pass to the host, and that charge may not be stable. The charge 0 is stable by only 0.08 eV, which is within this method's error, so it may not be stable at all. Only the nearest neighbours are listed, so longer bonds may be left out. HSE06 often makes so wide a gap too narrow, by a few tenths of an eV or, in the widest, by over 2 eV, so levels may lie further from one edge or both than is given, and one just inside the true gap may be missed. The edges' error also passes into the formation energies of charged states, and of those with a shallow or localised carrier."]}, "run_times": {"this_property": ["Our DFT code, r²SCAN single point (52 atoms, 18 k-points): 16 s on 16 vCPUs (AMD EPYC).", "Our DFT code, HSE06 single point with band energies (52 atoms, 12 k-points, bands at 1 k-point): 3.5 min on 32 vCPUs (AMD EPYC).", "Our DFT code, r²SCAN single point with band energies (52 atoms, 30 k-points, bands at 4 k-points): 17 s on 16 vCPUs (AMD EPYC).", "Our DFT code, r²SCAN DFPT Γ-point phonons, permittivity and Born charges with their ground state (52 atoms, 18 k-points, 32-point k-mesh for the field's response in a reduced basis): 62 min on 16 vCPUs (AMD EPYC).", "pydefect, finite-size charge corrections, 14 runs: 2 to 3 s each on 4 vCPUs, summing to 31 s.", "Our DFT code, r²SCAN single point, 4 runs (104 atoms, 1 k-point): from 25 s (charged cell) to 34 s (spin-polarised) on 16 vCPUs (Intel Xeon), summing to 2.0 min.", "Its runs, timed or not, include those on the perfect crystal, and any on an element, but not those behind its hull of competing phases."]}}